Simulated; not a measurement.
{"formula": "FeB", "space_group": "Pnma", "property": "the elastic constants, and the bulk, shear and Young's moduli", "method": {"name": "small strains, starting from the crystal as relaxed in AM05", "program": "VASP 6.6.1", "run_in": "AM05", "as_run": ["VASP strained the relaxed crystal, in AM05."], "in_general": "The cell is strained slightly along each independent direction, its atoms are relaxed, and the elastic constants are read from the stresses, in the ground state's own method and magnetic order. The moduli are Hill's means for a dense polycrystal at 0 K. They say how a perfect crystal gives at first, and nothing of when it yields or breaks. Our DFT code, VASP or ABINIT gives the forces and stresses, and our own scripts fit the constants to them. Outside our DFT code they also relax the atoms, and they correct VASP's stress for its cutoff."}, "notes": ["VASP strained the relaxed crystal, in AM05."], "structure": {"cell": {"a": 5.287, "b": 2.938, "c": 3.952}, "sites": [["Fe", "4c", 0.178, 0.25, 0.122], ["B", "4c", 0.035, 0.25, 0.621]], "relaxed_in": "AM05", "starting_structure": "a measured one from the Crystallography Open Database"}, "values": {"bulk_modulus_in_GPa": 321, "shear_modulus_in_GPa": 145, "Young's_modulus_in_GPa": 378}, "notes_on_the_results": {"notes": ["Elastic constants in GPa (atoms relaxed under strains of about 2%, x along a and y in the plane of a and b): C₁₁ = 402, C₁₂ = 299, C₁₃ = 205, C₂₂ = 448, C₂₃ = 245, C₃₃ = 560, C₄₄ = 222, C₅₅ = 136, C₆₆ = 225.", "A polycrystal, by Hill's mean: bulk modulus 321 GPa, shear modulus 145 GPa, Young's modulus 378 GPa, Poisson's ratio 0.30."]}, "run_times": {"this_calculation": ["The learned potential PET-OMat, finite-difference Hessian to precondition DFT's relaxation, 7 runs (8 atoms): 9 to 11 s each on 4 vCPUs (AMD EPYC), summing to 71 s.", "VASP, AM05 relaxation in a fixed cell for the elastic constants, 7 runs (8 atoms, 5,083 k-points, spin-polarised): from 20 min (2 steps) to 2.0 h (3 steps) on 16 vCPUs, summing to 9.1 h.", "Together these used 146 vCPU-hours."]}}